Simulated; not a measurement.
{"series": "infrared bands: dissociative adsorption, as the crystal changes (reaction: SiH₄(g) → SiH₃* + H*; face: (110); cover of the other sites: H; site: two bonded surface atoms)", "what_changes": "the crystal", "about": "These values are gathered from the members' own records, and the series may have further members that aren't given here. A pair of members is compared in the methods that have both. The methods disagree on it if two put it in opposite orders, each by more than any stated margin, and it's otherwise too close to tell if one is within that margin. Signs are counted likewise. A percentage is null where the mean size is within the margin. Agreement between methods doesn't show that they're right.", "quantities": [{"quantity": "the harmonic wavenumber of the mean M–H stretch of MH₃, after the step, in cm⁻¹", "methods_and_checks": ["Plane-wave PAW DFT on slabs in VASP 6.6.1, with each method's force constants at its own minimum, for the atoms around the named group alone. In the quantity's name, M stands for an added group's central atom, A for one of the face's own atoms other than C, N, O or a chalcogen, and Hal for a halogen. A mean is over r²SCAN+rVV10's modes of that motion, by our code's assignment, whatever their phase or intensity, so neither it nor a highest mode need be where a member's band peaks. The other methods' modes are matched to those. Anharmonicity, which these values lack, lowers a stretch of H by about 4%, or more if it's hydrogen-bonded. Against 31 measured bands of groups on semiconductors, r²SCAN+rVV10's wavenumbers (with anharmonicity for stretches of H, and otherwise harmonic) are a median 0.6% off, or 12 cm⁻¹, with 12 too high. 30 are within 6%, and the worst is 7% off. Of 23 differences of 20 cm⁻¹ or more between like bands, 23 have the right sign, and their median error is 30%. That passed our marks, which were a median of 2.5%, nine in ten within 6%, four signs in five, and differences to 50%."], "members": [{"member": "Ge, at two bonded surface atoms (bare Ge and bare Ge)", "note": "Here it's the mean Si–H stretch of SiH₃ on Ge.", "r²SCAN+rVV10": 2213.0, "rev-vdW-DF2": 2145.0, "PBEsol": 2138.0}, {"member": "Si, at two bonded surface atoms (bare Si and bare Si)", "note": "Here it's the mean Si–H stretch of SiH₃ on Si.", "r²SCAN+rVV10": 2212.0, "rev-vdW-DF2": 2142.0, "PBEsol": 2138.0}], "agreement": {"margin": 10.0, "all methods": {"on_each_member's_sign": {"agree": 2, "disagree": 0}, "on_each_pair's_order": {"agree": 0, "disagree": 0, "too_close_to_tell": 1}}, "rev-vdW-DF2 against r²SCAN+rVV10": {"on_each_member's_sign": {"agree": 2, "disagree": 0}, "on_each_pair's_order": {"agree": 0, "disagree": 0, "too_close_to_tell": 1}, "mean_difference": -69.0, "mean_absolute_difference_as_percent_of_the_mean_size": 3.1, "mean_absolute_difference_in_changes_between_members_as_percent_of_their_mean_size": null}, "PBEsol against r²SCAN+rVV10": {"on_each_member's_sign": {"agree": 2, "disagree": 0}, "on_each_pair's_order": {"agree": 0, "disagree": 0, "too_close_to_tell": 1}, "mean_difference": -74.5, "mean_absolute_difference_as_percent_of_the_mean_size": 3.4, "mean_absolute_difference_in_changes_between_members_as_percent_of_their_mean_size": null}}}, {"quantity": "the harmonic wavenumber of the mean umbrella of MH₃, after the step, in cm⁻¹", "methods_and_checks": ["Plane-wave PAW DFT on slabs in VASP 6.6.1, with each method's force constants at its own minimum, for the atoms around the named group alone. In the quantity's name, M stands for an added group's central atom, A for one of the face's own atoms other than C, N, O or a chalcogen, and Hal for a halogen. A mean is over r²SCAN+rVV10's modes of that motion, by our code's assignment, whatever their phase or intensity, so neither it nor a highest mode need be where a member's band peaks. The other methods' modes are matched to those. Anharmonicity, which these values lack, lowers a stretch of H by about 4%, or more if it's hydrogen-bonded. Against 31 measured bands of groups on semiconductors, r²SCAN+rVV10's wavenumbers (with anharmonicity for stretches of H, and otherwise harmonic) are a median 0.6% off, or 12 cm⁻¹, with 12 too high. 30 are within 6%, and the worst is 7% off. Of 23 differences of 20 cm⁻¹ or more between like bands, 23 have the right sign, and their median error is 30%. That passed our marks, which were a median of 2.5%, nine in ten within 6%, four signs in five, and differences to 50%."], "members": [{"member": "Ge, at two bonded surface atoms (bare Ge and bare Ge)", "note": "Here it's the mean umbrella of SiH₃ on Ge.", "r²SCAN+rVV10": 853.0, "rev-vdW-DF2": 823.0, "PBEsol": 796.0}, {"member": "Si, at two bonded surface atoms (bare Si and bare Si)", "note": "Here it's the mean umbrella of SiH₃ on Si.", "r²SCAN+rVV10": 865.0, "rev-vdW-DF2": 837.0, "PBEsol": 806.0}], "agreement": {"margin": 10.0, "all methods": {"on_each_member's_sign": {"agree": 2, "disagree": 0}, "on_each_pair's_order": {"agree": 0, "disagree": 0, "too_close_to_tell": 1}}, "rev-vdW-DF2 against r²SCAN+rVV10": {"on_each_member's_sign": {"agree": 2, "disagree": 0}, "on_each_pair's_order": {"agree": 1, "disagree": 0}, "mean_difference": -29.0, "mean_absolute_difference_as_percent_of_the_mean_size": 3.4, "mean_absolute_difference_in_changes_between_members_as_percent_of_their_mean_size": 16.7}, "PBEsol against r²SCAN+rVV10": {"on_each_member's_sign": {"agree": 2, "disagree": 0}, "on_each_pair's_order": {"agree": 0, "disagree": 0, "too_close_to_tell": 1}, "mean_difference": -58.0, "mean_absolute_difference_as_percent_of_the_mean_size": 6.8, "mean_absolute_difference_in_changes_between_members_as_percent_of_their_mean_size": 16.7}}}, {"quantity": "the harmonic wavenumber of the highest heavy-atom stretch of MH₃, after the step, in cm⁻¹", "methods_and_checks": ["Plane-wave PAW DFT on slabs in VASP 6.6.1, with each method's force constants at its own minimum, for the atoms around the named group alone. In the quantity's name, M stands for an added group's central atom, A for one of the face's own atoms other than C, N, O or a chalcogen, and Hal for a halogen. A mean is over r²SCAN+rVV10's modes of that motion, by our code's assignment, whatever their phase or intensity, so neither it nor a highest mode need be where a member's band peaks. The other methods' modes are matched to those. Anharmonicity, which these values lack, lowers a stretch of H by about 4%, or more if it's hydrogen-bonded. Against 31 measured bands of groups on semiconductors, r²SCAN+rVV10's wavenumbers (with anharmonicity for stretches of H, and otherwise harmonic) are a median 0.6% off, or 12 cm⁻¹, with 12 too high. 30 are within 6%, and the worst is 7% off. Of 23 differences of 20 cm⁻¹ or more between like bands, 23 have the right sign, and their median error is 30%. That passed our marks, which were a median of 2.5%, nine in ten within 6%, four signs in five, and differences to 50%."], "members": [{"member": "Ge, at two bonded surface atoms (bare Ge and bare Ge)", "note": "Here it's the highest heavy-atom stretch of SiH₃ on Ge.", "r²SCAN+rVV10": 341.0, "rev-vdW-DF2": 325.0, "PBEsol": 332.0}, {"member": "Si, at two bonded surface atoms (bare Si and bare Si)", "note": "Here it's the highest heavy-atom stretch of SiH₃ on Si.", "r²SCAN+rVV10": 452.0, "rev-vdW-DF2": 438.0, "PBEsol": 443.0}], "agreement": {"margin": 10.0, "all methods": {"on_each_member's_sign": {"agree": 2, "disagree": 0}, "on_each_pair's_order": {"agree": 1, "disagree": 0}}, "rev-vdW-DF2 against r²SCAN+rVV10": {"on_each_member's_sign": {"agree": 2, "disagree": 0}, "on_each_pair's_order": {"agree": 1, "disagree": 0}, "mean_difference": -15.0, "mean_absolute_difference_as_percent_of_the_mean_size": 3.8, "mean_absolute_difference_in_changes_between_members_as_percent_of_their_mean_size": 1.8}, "PBEsol against r²SCAN+rVV10": {"on_each_member's_sign": {"agree": 2, "disagree": 0}, "on_each_pair's_order": {"agree": 1, "disagree": 0}, "mean_difference": -9.0, "mean_absolute_difference_as_percent_of_the_mean_size": 2.3, "mean_absolute_difference_in_changes_between_members_as_percent_of_their_mean_size": 0.0}}}]}